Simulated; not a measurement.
{"formula": "GdCrI6", "space_group": "C2", "property": "magnetic ground state among collinear orders", "method": {"name": "r²SCAN+U+rVV10 (U = 1 eV on Cr)", "program": "dft", "known_error": "On oxides and halides with a U in our tests, it told rightly whether a magnet has a net moment or is an antiferromagnet in 158 of 184, missed measured ordered moments by 0.3 μB on average, and gave an order to 10 of 11 that really have none. Its competing phases and elements may have used any of our builds. Put on one zero, their energies agreed within 0.13 meV per atom in nine of ten, but about one magnetic run in fifty ended in another state."}, "notes": ["The moments are spins alone, and a site's is that within a sphere whose radius is about 0.4 of its atom's shortest bond.", "A label such as I1 counts that element's sites, in the structure's order.", "The values with spin–orbit coupling rest on a further run, with no atom moved and the spins started along c. All the others leave it out.", "In our tests on five chlorides and bromides, the gap in r²SCAN with a U was up to 1.5 eV too narrow.", "With spin–orbit coupling a gap in r²SCAN+U+rVV10 is usually too narrow, so it needn't be nearer the real one than the gap without."], "caution": "Some of these results are doubtful; see the notes after them.", "values": {"magnetic_order": "ferromagnetic", "kind_of_order_is_decided_in_this_method": false, "net_moment_μB_per_formula_unit": 10.0, "magnetisation_T": 0.37, "site_moments_μB": {"Gd": 7.01, "Cr": 3.21, "I1": -0.07, "I2": -0.06, "I3": -0.07}, "with_spin_orbit": {"sizes_of_spin_moments_μB": {"Gd": 6.99, "Cr": 3.22}, "net_spin_moment_μB_per_formula_unit": 10.0}, "without_it_on_the_same_k_points": {"sizes_of_spin_moments_μB": {"Gd": 7.01, "Cr": 3.21}, "net_spin_moment_μB_per_formula_unit": 10.0}, "list_of_orders": [{"order": "parallel spins", "energy_meV_per_magnetic_atom": 0}, {"order": "spins opposed in all of the Cr–Cr pairs at 7.21 Å, none at 7.27 Å and none of the Cr–Gd pairs at 4.19 Å", "energy_meV_per_magnetic_atom": 0.0}, {"order": "spins opposed in none of the Cr–Cr pairs at 7.21 Å, 2/3 at 7.27 Å and all of the Cr–Gd pairs at 4.19 Å", "energy_meV_per_magnetic_atom": 1.2}, {"order": "Cr opposed to Gd (spins opposed in none of the Cr–Cr pairs at 7.21 Å, none at 7.27 Å and all of the Cr–Gd pairs at 4.19 Å)", "energy_meV_per_magnetic_atom": 2.3}]}, "structure": {"cell": {"a": 7.275, "b": 12.592, "c": 7.213, "beta": 109.33}, "sites": [["Gd", "2a", 0, 0, 0], ["Cr", "2a", 0, 0.6674, 0], ["I", "4c", 0.2338, 0.8197, 0.2469], ["I", "4c", 0.2287, 0.6695, 0.7613], ["I", "4c", 0.2303, 0.5136, 0.2438]], "relaxed_in": "r²SCAN+U+rVV10 (U = 1 eV on Cr)", "starting_structure": "a calculated one from the Open Quantum Materials Database"}, "ground_state": {"method": "r²SCAN+U+rVV10", "program": "dft", "energy_above_hull_meV_per_atom": 30}, "notes_on_the_results": {"notes": ["By their coarse meshes of k-points, the list's energies can be several meV off.", "The magnetic order is undecided, since the lowest states are too close to rank with confidence. One of them has opposed spins and no net moment, and the values are for another.", "This is the lowest state found from 18 collinear starts. The list's distances and energies, per Gd or Cr atom, are from rougher runs with fewer k-points, on the structure relaxed from parallel spins. With the full k-points, and relaxed only where that promised a gain, the best other state lies within 0.1 meV per Gd or Cr atom of it. The gap depends on the order: in r²SCAN+U+rVV10 and on the same k-points, another state, with opposed spins and no net moment, has a gap that is 0.22 eV wider. The list leaves out further states, from +1.5 up."]}}